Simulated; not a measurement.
{"material": "FeZn₁₃ on Si(110)", "family": "metallic compounds on silicon and germanium", "design": {"semiconductor": "Si", "face": "(110)", "contact": "FeZn13"}, "name": "FeZn₁₃ on Si(110)", "semiconductor": "Si", "semiconductor_face": "(110)", "contact": "FeZn13", "contact_structure": "relaxed from COD 2010723", "contact_space_group": "C2/m", "spin": "parallel moments", "terminating_element": null, "segregated_element": null, "method": "Periodic cells of alternating semiconductor and contact, each with two interfaces and its own orientation of the contact, which takes the strain. The learned potential PET-MAD chose each cell's endings and arrangement. Our DFT code then relaxed all but the semiconductor's middle in r²SCAN (PAW, 480 eV). A barrier joins r²SCAN's Fermi level to the bulk's HSE06 band edges through the electrostatic potential in that middle, with spin–orbit coupling in the valence edge. It and the interface energy are means of the cell's two interfaces. The interface energy is against the bulk semiconductor and the strained contact, whose strain energy is the learned potential's, at the chemical potentials given, which are in the middle of any range that is left free, and against the pure element for any added atoms. That with no reservoir has each cell at the potentials that favour it least, of those that the two crystals allow. A relaxation has settled once its forces are under 0.12 eV/Å and the next step promises under 0.03 eV, or once they are under 0.35 eV/Å and two steps have gained under 0.03 eV.", "check_against_measurements": {"summary": "This method failed its comparison with measurements on such contacts. Against published barriers of 12 compound contacts on Si and Ge, half of them sputtered nitrides and most with one reading, it was 0.30 eV off (root mean square). The difference between two contacts was 0.36 eV off, which is worse than the 0.26 eV of predicting none, and had the right sign in only 7 of 18 pairs that differ by 0.2 eV or more. Three of the nitrides, including the worst miss, had an amorphous layer at the interface, which the calculation lacks, but it fails without them too. SiGe and interface energies are unchecked. So these values are this method's, and aren't known to be a real contact's.", "properties": {}}, "notes": ["with one cell, the barrier is that of the arrangement found, and another search could give a different one", "every interface is clean and at 0 K; the search lets the outer 3 to 4 Å of each crystal mix, which for a reactive metal can take up most or all of the contact, as that may be only 11 Å thick", "the search is short and can miss the lowest arrangement, and the barriers have no image lowering or band bending", "the k-mesh is shifted to leave out the zone's centre, so states at a band's very edge aren't sampled; a negative barrier means that the Fermi level lies in the band, and its size is rough", "VASP supplied the band edges' small steps from the k-mesh to the true extrema, and the spin–orbit shift", "the learned potential has no spin; in r²SCAN the moments were set parallel and no other order was tried, though the real crystal may be antiferromagnetic or nonmagnetic"], "electron_barrier_eV": 0.42, "hole_barrier_eV": 0.7, "hse06_band_gap_eV": 1.12, "interface_energy_J_per_m2": 1.14, "interface_energy_with_no_reservoir_J_per_m2": 1.21, "values_are": "means over the cells", "cells_without_a_result": 0, "barrier_standard_error_eV": 0.14, "barrier_standard_error_is": "from the 0.14 eV by which such a contact's cells usually scatter", "chemical_potentials_against_the_elements_eV": {"Si": 0.0, "Fe": -0.08, "Zn": -0.01}, "cells": [{"contact_face": "(001)", "contact_strains_percent": [3.4, 1.5], "area_angstrom2": 41.8, "formula": "Fe8Si52Zn39", "electron_barrier_eV": 0.42, "hole_barrier_eV": 0.7, "interface_energy_J_per_m2": 1.14, "k_mesh": [4, 4, 1], "largest_force_eV_per_angstrom": 0.099, "relaxation_settled": true, "thickest_mixed_layer_angstrom": 0.9, "contact_atoms": 47, "contact_atoms_over_3.6_angstrom_from_the_semiconductors": 29, "structure_from_the_learned_potential": {"lattice_angstrom": [[3.846, 5.44, 0.0], [-3.846, 5.44, 0.0], [-2.2, 0.592, 39.867]], "species": ["Zn", "Zn", "Zn", "Zn", "Zn", "Zn", "Zn", "Zn", "Fe", "Si", "Si", "Si", "Si", "Fe", "Fe", "Si", "Si", "Si", "Si", "Si", "Si", "Si", "Si", "Si", "Si", "Si", "Si", "Si", "Si", "Si", "Si", "Si", "Si", "Si", "Si", "Si", "Si", "Si", "Si", "Si", "Si", "Si", "Si", "Si", "Si", "Si", "Si", "Si", "Si", "Si", "Si", "Si", "Si", "Si", "Si", "Si", "Si", "Si", "Si", "Fe", "Fe", "Si", "Si", "Si", "Si", "Fe", "Zn", "Zn", "Zn", "Zn", "Zn", "Zn", "Zn", "Zn", "Zn", "Zn", "Zn", "Zn", "Zn", "Fe", "Zn", "Zn", "Zn", "Zn", "Zn", "Zn", "Zn", "Zn", "Zn", "Zn", "Zn", "Zn", "Zn", "Fe", "Zn", "Zn", "Zn", "Zn", "Zn"], "cartesian_positions_angstrom": [[-1.778, 6.135, -15.529], [2.058, 4.806, -15.141], [-1.788, 3.552, -14.977], [-0.278, 8.204, -14.163], [0.534, 2.766, -14.154], [-3.342, 5.484, -13.543], [2.023, 6.784, -13.396], [-0.23, 5.458, -13.407], [2.093, 4.213, -12.831], [-1.847, 7.488, -12.156], [-0.004, 9.618, -11.487], [-1.896, 2.892, -11.484], [0.286, 3.916, -11.463], [-0.087, 1.504, -11.338], [-1.758, 5.318, -11.296], [-2.083, 6.924, -9.702], [-0.008, 5.424, -9.672], [1.909, 6.82, -9.637], [0.022, 10.832, -9.52], [1.914, 2.758, -7.726], [-1.89, 2.707, -7.702], [-0.015, 4.12, -7.718], [0.028, 9.483, -7.627], [-1.921, 6.807, -5.795], [1.926, 6.805, -5.767], [-3.846, 5.449, -5.751], [0.004, 5.443, -5.77], [0.0, 9.519, -3.846], [0.0, 4.08, -3.846], [1.923, 2.72, -3.846], [-1.923, 2.72, -3.846], [-1.923, 6.8, -1.923], [1.923, 6.8, -1.923], [-3.846, 5.44, -1.923], [0.0, 5.44, -1.923], [0.0, 9.519, 0.0], [0.0, 4.08, 0.0], [-1.923, 8.159, 0.0], [-1.923, 2.72, 0.0], [-1.923, 6.8, 1.923], [1.923, 6.8, 1.923], [-3.846, 5.44, 1.923], [0.0, 5.44, 1.923], [0.0, 9.519, 3.846], [0.0, 4.08, 3.846], [-1.923, 8.159, 3.846], [-1.923, 2.72, 3.846], [-1.923, 6.788, 5.749], [1.922, 6.798, 5.772], [-3.848, 5.433, 5.794], [-0.0, 5.436, 5.766], [1.896, 2.758, 7.622], [-0.03, 4.094, 7.7], [-1.908, 2.683, 7.719], [0.008, 9.482, 7.724], [-1.939, 6.844, 9.513], [0.02, 5.42, 9.638], [1.936, 6.819, 9.674], [-3.684, 5.321, 9.698], [-0.162, 1.489, 11.296], [-1.847, 5.294, 11.336], [1.621, 8.337, 11.451], [-1.921, 8.058, 11.485], [-0.039, 3.913, 11.492], [-0.092, 10.21, 12.158], [-0.174, 8.052, 12.831], [2.155, 6.809, 13.399], [-0.094, 5.481, 13.388], [-2.425, 6.775, 13.547], [-2.448, 4.063, 14.137], [2.204, 4.058, 14.174], [-0.138, 3.278, 14.981], [-0.129, 7.461, 15.141], [-0.147, 0.698, 15.529], [-1.526, 5.363, 16.059], [1.249, 5.358, 16.067], [2.03, 7.907, 16.648], [1.552, 2.493, 16.644], [-0.134, 9.494, 16.988], [-0.138, 6.935, 17.535], [-0.149, 4.368, 18.1], [-2.332, 5.926, 18.435], [2.039, 5.916, 18.462], [1.24, 8.507, 19.017], [-1.514, 8.508, 19.018], [-0.141, 2.3, 19.644], [-0.142, 6.431, 19.933], [-0.136, 10.565, 20.224], [-1.519, 4.354, 20.851], [1.235, 4.351, 20.845], [2.049, 6.932, 21.423], [-2.315, 6.944, 21.407], [-0.134, 8.495, 21.766], [-0.143, 5.923, 22.332], [-0.145, 3.367, 22.877], [-2.307, 4.95, 23.224], [2.023, 4.927, 23.215], [1.248, 7.497, 23.8], [-1.527, 7.501, 23.801]]}, "structure_relaxed_in_r2scan": {"lattice_angstrom": [[3.846, 5.44, 0.0], [-3.846, 5.44, 0.0], [-2.211, 0.637, 40.13]], "species": ["Zn", "Zn", "Zn", "Zn", "Zn", "Zn", "Zn", "Zn", "Fe", "Si", "Si", "Si", "Si", "Fe", "Fe", "Si", "Si", "Si", "Si", "Si", "Si", "Si", "Si", "Si", "Si", "Si", "Si", "Si", "Si", "Si", "Si", "Si", "Si", "Si", "Si", "Si", "Si", "Si", "Si", "Si", "Si", "Si", "Si", "Si", "Si", "Si", "Si", "Si", "Si", "Si", "Si", "Si", "Si", "Si", "Si", "Si", "Si", "Si", "Si", "Fe", "Fe", "Si", "Si", "Si", "Si", "Fe", "Zn", "Zn", "Zn", "Zn", "Zn", "Zn", "Zn", "Zn", "Zn", "Zn", "Zn", "Zn", "Zn", "Fe", "Zn", "Zn", "Zn", "Zn", "Zn", "Zn", "Zn", "Zn", "Zn", "Zn", "Zn", "Zn", "Zn", "Fe", "Zn", "Zn", "Zn", "Zn", "Zn"], "cartesian_positions_angstrom": [[-1.762, 6.12, -15.597], [2.037, 4.825, -15.216], [-1.792, 3.608, -14.954], [-0.33, 8.204, -14.257], [0.576, 2.776, -14.267], [-3.344, 5.498, -13.602], [2.041, 6.831, -13.472], [-0.239, 5.476, -13.411], [2.073, 4.226, -12.87], [-1.85, 7.513, -12.18], [-0.028, 9.66, -11.492], [-1.899, 2.913, -11.496], [0.282, 3.937, -11.449], [-0.105, 1.454, -11.4], [-1.778, 5.368, -11.309], [-2.032, 6.896, -9.685], [0.037, 5.409, -9.653], [1.899, 6.854, -9.632], [-0.024, 10.847, -9.494], [1.916, 2.734, -7.702], [-1.893, 2.715, -7.685], [0.001, 4.108, -7.698], [0.016, 9.486, -7.617], [-1.92, 6.795, -5.78], [1.924, 6.805, -5.762], [-3.848, 5.446, -5.743], [0.006, 5.438, -5.764], [0.0, 9.519, -3.846], [0.0, 4.08, -3.846], [1.923, 2.72, -3.846], [-1.923, 2.72, -3.846], [-1.923, 6.8, -1.923], [1.923, 6.8, -1.923], [-3.846, 5.44, -1.923], [0.0, 5.44, -1.923], [0.0, 9.519, 0.0], [0.0, 4.08, 0.0], [-1.923, 8.159, 0.0], [-1.923, 2.72, 0.0], [-1.923, 6.8, 1.923], [1.923, 6.8, 1.923], [-3.846, 5.44, 1.923], [0.0, 5.44, 1.923], [0.0, 9.519, 3.846], [0.0, 4.08, 3.846], [-1.923, 8.159, 3.846], [-1.923, 2.72, 3.846], [-1.92, 6.79, 5.733], [1.919, 6.8, 5.755], [-3.849, 5.447, 5.771], [0.0, 5.437, 5.753], [1.908, 2.756, 7.596], [-0.027, 4.085, 7.668], [-1.921, 2.695, 7.68], [0.008, 9.502, 7.683], [-1.897, 6.827, 9.459], [0.029, 5.391, 9.605], [1.893, 6.828, 9.623], [-3.735, 5.347, 9.653], [-0.141, 1.44, 11.275], [-1.818, 5.345, 11.359], [1.649, 8.312, 11.406], [-1.896, 8.024, 11.446], [-0.021, 3.892, 11.462], [-0.078, 10.169, 12.127], [-0.146, 8.015, 12.81], [2.162, 6.763, 13.361], [-0.113, 5.417, 13.422], [-2.419, 6.743, 13.551], [-2.49, 4.024, 14.193], [2.26, 4.035, 14.192], [-0.127, 3.192, 14.883], [-0.104, 7.425, 15.148], [-0.155, 0.682, 15.54], [-1.504, 5.352, 16.057], [1.241, 5.32, 16.072], [2.086, 7.915, 16.702], [1.5, 2.517, 16.702], [-0.124, 9.465, 16.964], [-0.14, 6.927, 17.592], [-0.149, 4.36, 18.165], [-2.368, 5.911, 18.456], [2.059, 5.902, 18.503], [1.232, 8.529, 19.078], [-1.508, 8.521, 19.094], [-0.149, 2.298, 19.718], [-0.144, 6.429, 20.018], [-0.136, 10.573, 20.315], [-1.517, 4.336, 20.97], [1.222, 4.343, 20.949], [2.081, 6.955, 21.573], [-2.345, 6.965, 21.53], [-0.137, 8.506, 21.861], [-0.145, 5.944, 22.454], [-0.159, 3.407, 23.089], [-2.374, 4.965, 23.348], [2.073, 4.921, 23.338], [1.225, 7.53, 23.98], [-1.53, 7.566, 23.965]]}}], "notes_on_the_results": {"notes": ["the search could add or remove atoms at the chemical potentials given, as if from a reservoir, and the interface energy includes what that gained; had the two crystals been their only source, with pure elements left over, the same cells would give 1.21 J/m², or less if those elements reacted in turn"]}, "run_times": ["structure search with the learned potential PET-MAD (99 atoms): 536 s on 16 vCPUs (AMD EPYC).", "r²SCAN relaxation in our DFT code (99 atoms): 131 s on 16 vCPUs (AMD EPYC).", "r²SCAN single point in our DFT code (99 atoms): 811 s on 16 vCPUs (AMD EPYC)."]}